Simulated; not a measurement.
{"material": "amorphous Zr₀.₉Al₀.₁O₁.₉₅ on AlGaAs₂", "family": "amorphous insulators on silicon, germanium and other cubic channels", "design": {"channel": "AlGaAs2", "host": "Zr", "guest": "Al", "share": 0.1, "nitrogen": 0}, "what": "one periodic stack of amorphous Zr₀.₉Al₀.₁O₁.₉₅ and AlGaAs₂(001), with two interfaces", "formula": "Al28Ga24Zr39As40O96", "method": "A stack is periodic, with two abrupt interfaces on AlGaAs₂(001), and has no native oxide, interlayer, hydrogen or fixed charge. Both of the channel's faces end in Al and Ga. The insulator has just enough extra anions to take the electrons of the faces' cut bonds. The channel is an unstrained, ordered cell of eight atoms, and not a random alloy. The insulator was melted and quenched between the faces by the learned potential PET-MAD, with every mass set to 25 u, under restraints that keep the channel whole, its back bonds free of anions, the anions apart and the film unpolarised. Then r²SCAN relaxed it for up to about eight steps at one k-point, with the channel's inner planes held, and lined up the two sides by the potentials at their atoms. The insulator's edges are medians over 6 cells of the glass alone, which PET-MAD quenched and r²SCAN relaxed. They are from PBE0 with 1/ε∞ of exact exchange, in one snapshot of PET-MAD's zero-point and 300 K vibrations. The channel's edges are HSE06's at r²SCAN's lattice, with the valence edge raised as spin–orbit coupling raises r²SCAN's. The code is our DFT code, but for the channel's lattice and spin–orbit shift and the glass's ε∞, which are VASP's.", "check_against_measurements": {"summary": "This method failed its check, against internal photoemission from one group on 12 channels and photoemission from seven groups on silicon. Between channels, a change in the insulator's conduction edge over the channel's valence edge was 0.68 eV off (root mean square), where 0.5 was allowed and predicting no change gives 0.70. A change of insulator was 0.69 eV off for electrons, against 0.64, and 0.87 for holes, against 0.92. Without silica, both were about twice as far off as predicting no change. Against internal photoemission, the conduction edges of insulators other than silica lay 0.5 eV too low on silicon, on average, and 0.5 eV too high on germanium. Barriers for holes were 0.7 eV too high on average, and Al₂O₃'s and HfO₂'s on silicon 0.9 to 2.3 eV too high. Nine of the alloy channels weren't compared, SiGe among them. The channel's gap, which the barrier for electrons subtracts, is unchecked, as are the density, the permittivity and the bonds.", "properties": {}}, "caveats": ["The potential feels no long-range field, and it sets where the ions near the interface end up, and so the interface's dipole. Melting eight pairs again in r²SCAN moved their mean barriers by up to 0.7 eV, and the standard errors leave that out.", "A stack has a gap if r²SCAN gives it over 0.3 eV at its one k-point. The others are averaged in, and the mean is unsound if they are the majority.", "By our own rule, a cell is partly crystallised if its cations' strongest Bragg peak is over half a perfect crystal's. Glassy ones have 0.15 to 0.4 of it, and some lie between.", "The hybrid's gaps of these glasses can miss those of real films by about 2 eV either way. Silica's is 9.9 eV against a measured 8.9 (Afanas'ev and Stesmans, 2000)."], "this_stack": {"electron_barrier_ev": 1.25, "hole_barrier_ev": 2.659, "r2scan_gap_at_one_k_point_ev": 1.997}, "mean_of_all_stacks": {"electron_barrier_ev": 0.97, "hole_barrier_ev": 2.939, "percent_with_a_gap": 100.0}, "partly_crystallised": false, "strongest_bragg_peak_of_the_cations": 0.201, "mean_atom_of_the_channel_faces": {"bonds_to_insulator_anions": 2.062, "bonds_to_insulator_cations": 0.125, "bonds_along_the_face": 0.0, "share_with_under_four_bonds": 0.0}, "largest_force_left_ev_angstrom": 0.125, "quench_ps": 13.8, "structure_from_learned_potential": {"lattice_angstrom": [[11.347, 0.0, 0.0], [0.0, 11.347, 0.0], [0.0, 0.0, 30.542]], "sites_fractional": [["Al", 0.0345, 0.0214, 0.485], ["Ga", 0.231, 0.2693, 0.4718], ["Al", 0.9714, 0.4751, 0.4694], ["Ga", 0.2741, 0.7619, 0.4586], ["Al", 0.4754, 0.9712, 0.4631], ["Ga", 0.7806, 0.258, 0.4563], ["Al", 0.5269, 0.509, 0.4653], ["Ga", 0.7348, 0.7173, 0.4693], ["As", 0.1234, 0.3886, 0.419], ["As", 0.3709, 0.1335, 0.4253], ["As", 0.1241, 0.883, 0.4226], ["As", 0.3909, 0.6219, 0.4163], ["As", 0.6299, 0.3714, 0.4171], ["As", 0.8927, 0.1085, 0.4198], ["As", 0.6294, 0.8692, 0.4206], ["As", 0.8723, 0.6161, 0.4188], ["Al", 0.0031, 0.2492, 0.3733], ["Ga", 0.2486, 0.0038, 0.3742], ["Al", 0.0012, 0.7514, 0.3746], ["Ga", 0.2538, 0.5037, 0.3718], ["Al", 0.4977, 0.2466, 0.3735], ["Ga", 0.7534, 0.9992, 0.3735], ["Al", 0.5062, 0.7532, 0.3708], ["Ga", 0.7497, 0.5004, 0.3703], ["As", 0.1246, 0.125, 0.3251], ["As", 0.3754, 0.375, 0.3251], ["As", 0.1246, 0.625, 0.3251], ["As", 0.3754, 0.875, 0.3251], ["As", 0.6246, 0.125, 0.3251], ["As", 0.8754, 0.375, 0.3251], ["As", 0.6246, 0.625, 0.3251], ["As", 0.8754, 0.875, 0.3251], ["Al", 0.0, 0.0, 0.2786], ["Ga", 0.25, 0.25, 0.2786], ["Al", 0.0, 0.5, 0.2786], ["Ga", 0.25, 0.75, 0.2786], ["Al", 0.5, 0.0, 0.2786], ["Ga", 0.75, 0.25, 0.2786], ["Al", 0.5, 0.5, 0.2786], ["Ga", 0.75, 0.75, 0.2786], ["As", 0.1246, 0.375, 0.2322], ["As", 0.3754, 0.125, 0.2322], ["As", 0.1246, 0.875, 0.2322], ["As", 0.3754, 0.625, 0.2322], ["As", 0.6246, 0.375, 0.2322], ["As", 0.8754, 0.125, 0.2322], ["As", 0.6246, 0.875, 0.2322], ["As", 0.8754, 0.625, 0.2322], ["Al", 0.0, 0.25, 0.1858], ["Ga", 0.25, 0.0, 0.1858], ["Al", 0.0, 0.75, 0.1858], ["Ga", 0.25, 0.5, 0.1858], ["Al", 0.5, 0.25, 0.1858], ["Ga", 0.75, 0.0, 0.1858], ["Al", 0.5, 0.75, 0.1858], ["Ga", 0.75, 0.5, 0.1858], ["As", 0.1246, 0.125, 0.1393], ["As", 0.3754, 0.375, 0.1393], ["As", 0.1246, 0.625, 0.1393], ["As", 0.3754, 0.875, 0.1393], ["As", 0.6246, 0.125, 0.1393], ["As", 0.8754, 0.375, 0.1393], ["As", 0.6246, 0.625, 0.1393], ["As", 0.8754, 0.875, 0.1393], ["Al", 0.9936, 0.0067, 0.0946], ["Ga", 0.2496, 0.2576, 0.0899], ["Al", 0.0036, 0.4965, 0.0917], ["Ga", 0.2528, 0.7494, 0.091], ["Al", 0.5031, 0.9981, 0.0909], ["Ga", 0.7514, 0.2534, 0.0922], ["Al", 0.4831, 0.5129, 0.0922], ["Ga", 0.7482, 0.7527, 0.0918], ["As", 0.1331, 0.391, 0.0398], ["As", 0.3797, 0.1287, 0.0451], ["As", 0.1125, 0.8805, 0.0492], ["As", 0.3869, 0.6493, 0.0398], ["As", 0.6095, 0.3803, 0.0495], ["As", 0.8915, 0.1396, 0.0449], ["As", 0.6338, 0.8793, 0.0426], ["As", 0.8755, 0.6229, 0.0477], ["Al", 0.0393, 0.24, 0.9943], ["Ga", 0.2293, 0.0155, 0.0067], ["Al", 0.0004, 0.7477, 0.0014], ["Ga", 0.2332, 0.5577, 0.9948], ["Al", 0.5297, 0.2332, 0.9993], ["Ga", 0.7558, 0.0247, 0.001], ["Al", 0.5661, 0.781, 0.9736], ["Ga", 0.7149, 0.526, 0.0083], ["O", 0.4058, 0.6737, 0.5554], ["Zr", 0.2116, 0.9181, 0.7219], ["O", 0.4548, 0.4503, 0.8977], ["O", 0.6371, 0.2082, 0.6837], ["O", 0.8283, 0.7319, 0.8024], ["O", 0.4956, 0.7001, 0.846], ["Zr", 0.4269, 0.6757, 0.7817], ["Zr", 0.6069, 0.5001, 0.729], ["O", 0.2848, 0.4464, 0.6033], ["Zr", 0.9078, 0.3155, 0.7624], ["O", 0.2738, 0.1726, 0.59], ["O", 0.8471, 0.0143, 0.852], ["O", 0.9724, 0.5704, 0.6638], ["O", 0.9605, 0.2955, 0.6994], ["O", 0.248, 0.5532, 0.9317], ["O", 0.83, 0.7379, 0.7076], ["O", 0.9532, 0.5705, 0.914], ["O", 0.1308, 0.9486, 0.6189], ["O", 0.2562, 0.9478, 0.9498], ["O", 0.5736, 0.3322, 0.8435], ["O", 0.5711, 0.4629, 0.5948], ["O", 0.1285, 0.7645, 0.687], ["O", 0.0153, 0.4278, 0.7827], ["Al", 0.0799, 0.6164, 0.7004], ["O", 0.0477, 0.2944, 0.5695], ["O", 0.3844, 0.8614, 0.4877], ["Zr", 0.1603, 0.5353, 0.793], ["O", 0.1917, 0.5115, 0.7096], ["Zr", 0.1406, 0.2167, 0.8227], ["Zr", 0.9801, 0.9817, 0.5844], ["O", 0.0677, 0.1911, 0.7633], ["O", 0.7639, 0.9716, 0.5819], ["O", 0.4937, 0.0007, 0.5979], ["O", 0.1391, 0.3039, 0.644], ["O", 0.997, 0.5596, 0.515], ["O", 0.5941, 0.0599, 0.8511], ["O", 0.7678, 0.7812, 0.8885], ["Zr", 0.2076, 0.7757, 0.6257], ["O", 0.8048, 0.9344, 0.7532], ["O", 0.6237, 0.1158, 0.9884], ["Zr", 0.6686, 0.8087, 0.7368], ["Al", 0.6604, 0.3167, 0.7966], ["O", 0.6929, 0.5576, 0.876], ["Zr", 0.4823, 0.7623, 0.6658], ["O", 0.0493, 0.82, 0.8695], ["O", 0.2022, 0.6679, 0.5012], ["O", 0.6274, 0.8698, 0.8006], ["Zr", 0.6763, 0.7093, 0.8368], ["O", 0.2377, 0.3632, 0.5246], ["Zr", 0.5975, 0.0961, 0.9191], ["O", 0.753, 0.42, 0.7697], ["O", 0.6204, 0.904, 0.6804], ["Zr", 0.481, 0.2277, 0.719], ["O", 0.7487, 0.6364, 0.5975], ["Zr", 0.568, 0.5983, 0.5556], ["O", 0.9129, 0.3364, 0.4872], ["Zr", 0.3083, 0.035, 0.6237], ["O", 0.5582, 0.769, 0.6051], ["Zr", 0.9577, 0.2832, 0.63], ["O", 0.1119, 0.1626, 0.4902], ["Zr", 0.7637, 0.7947, 0.5694], ["O", 0.8156, 0.3678, 0.6122], ["O", 0.9427, 0.8047, 0.5895], ["O", 0.9591, 0.2728, 0.9483], ["Zr", 0.4471, 0.0417, 0.8093], ["O", 0.4336, 0.1035, 0.6703], ["O", 0.1817, 0.0493, 0.85], ["O", 0.1938, 0.0736, 0.6902], ["O", 0.4791, 0.7947, 0.7351], ["O", 0.312, 0.8773, 0.585], ["Al", 0.9952, 0.2356, 0.5205], ["O", 0.3454, 0.6508, 0.6498], ["Zr", 0.0369, 0.7198, 0.5327], ["Zr", 0.4646, 0.8587, 0.5524], ["O", 0.6227, 0.6606, 0.6875], ["O", 0.4519, 0.7222, 0.9386], ["O", 0.5271, 0.2678, 0.9428], ["Zr", 0.8055, 0.6083, 0.6598], ["O", 0.6204, 0.6385, 0.7742], ["O", 0.7362, 0.462, 0.9521], ["Zr", 0.3343, 0.4757, 0.6727], ["O", 0.3141, 0.303, 0.71], ["O", 0.3061, 0.9667, 0.7714], ["Zr", 0.2, 0.8662, 0.8287], ["O", 0.4465, 0.4904, 0.514], ["Zr", 0.651, 0.3495, 0.6333], ["O", 0.5395, 0.3505, 0.762], ["Zr", 0.3908, 0.887, 0.9124], ["O", 0.8498, 0.7618, 0.5125], ["Zr", 0.3802, 0.3537, 0.8425], ["O", 0.674, 0.6699, 0.9754], ["O", 0.7877, 0.0236, 0.9386], ["O", 0.7307, 0.4604, 0.6825], ["Zr", 0.936, 0.7906, 0.7597], ["O", 0.5387, 0.0084, 0.5141], ["O", 0.6331, 0.1892, 0.6], ["Zr", 0.6652, 0.094, 0.5469], ["O", 0.5574, 0.9147, 0.9392], ["Al", 0.2049, 0.3118, 0.5846], ["O", 0.4264, 0.5553, 0.7315], ["O", 0.0224, 0.0485, 0.914], ["O", 0.9326, 0.1146, 0.6249], ["Zr", 0.381, 0.6107, 0.8914], ["O", 0.9274, 0.7884, 0.9531], ["O", 0.2495, 0.2639, 0.8815], ["O", 0.3746, 0.9083, 0.8469], ["Zr", 0.7314, 0.0274, 0.8042], ["O", 0.3301, 0.8784, 0.6705], ["O", 0.0386, 0.6447, 0.7551], ["Zr", 0.2186, 0.1091, 0.9135], ["O", 0.7667, 0.2029, 0.7915], ["O", 0.3719, 0.1957, 0.8087], ["O", 0.1601, 0.15, 0.9775], ["Zr", 0.5945, 0.0581, 0.6494], ["Zr", 0.797, 0.6285, 0.925], ["O", 0.2273, 0.3644, 0.8025], ["O", 0.0838, 0.8928, 0.7715], ["O", 0.9348, 0.0915, 0.5292], ["Zr", 0.1499, 0.2401, 0.7053], ["Zr", 0.912, 0.9072, 0.9016], ["O", 0.0617, 0.9069, 0.5244], ["O", 0.9843, 0.2463, 0.8483], ["O", 0.1512, 0.6599, 0.582], ["O", 0.645, 0.5837, 0.4917], ["O", 0.4054, 0.0764, 0.9087], ["O", 0.7072, 0.2098, 0.5062], ["Zr", 0.2852, 0.542, 0.542], ["O", 0.3542, 0.5304, 0.8249], ["O", 0.2551, 0.7248, 0.788], ["O", 0.5512, 0.0922, 0.7591], ["Zr", 0.1004, 0.6622, 0.9082], ["O", 0.1156, 0.6676, 0.9793], ["O", 0.1241, 0.578, 0.8513], ["O", 0.6231, 0.7787, 0.5279], ["Zr", 0.6259, 0.3881, 0.9059], ["Zr", 0.8979, 0.1801, 0.9005], ["O", 0.7225, 0.2318, 0.9002], ["O", 0.2629, 0.7579, 0.8855], ["O", 0.5037, 0.3959, 0.6779]]}, "structure_after_r2scan": {"lattice_angstrom": [[11.347, 0.0, 0.0], [0.0, 11.347, 0.0], [0.0, 0.0, 30.542]], "sites_fractional": [["Al", 0.0347, 0.0208, 0.4773], ["Ga", 0.224, 0.2635, 0.4759], ["Al", 0.9722, 0.4745, 0.4667], ["Ga", 0.2813, 0.7674, 0.4609], ["Al", 0.4904, 0.9704, 0.4693], ["Ga", 0.7707, 0.2664, 0.4563], ["Al", 0.5205, 0.5161, 0.4612], ["Ga", 0.7402, 0.7089, 0.4624], ["As", 0.1255, 0.3821, 0.4197], ["As", 0.3742, 0.1303, 0.4298], ["As", 0.1292, 0.8822, 0.4222], ["As", 0.3849, 0.6275, 0.4148], ["As", 0.6256, 0.3754, 0.415], ["As", 0.8849, 0.1118, 0.4208], ["As", 0.63, 0.8666, 0.4209], ["As", 0.8766, 0.611, 0.4147], ["Al", 0.0019, 0.2482, 0.3734], ["Ga", 0.2541, 0.0068, 0.3747], ["Al", 0.0028, 0.752, 0.3735], ["Ga", 0.2514, 0.5018, 0.3716], ["Al", 0.4949, 0.2445, 0.3739], ["Ga", 0.7516, 0.9976, 0.3731], ["Al", 0.506, 0.7542, 0.3701], ["Ga", 0.7474, 0.4983, 0.3682], ["As", 0.1246, 0.125, 0.3251], ["As", 0.3754, 0.375, 0.3251], ["As", 0.1246, 0.625, 0.3251], ["As", 0.3754, 0.875, 0.3251], ["As", 0.6246, 0.125, 0.3251], ["As", 0.8754, 0.375, 0.3251], ["As", 0.6246, 0.625, 0.3251], ["As", 0.8754, 0.875, 0.3251], ["Al", 0.0, 0.0, 0.2786], ["Ga", 0.25, 0.25, 0.2786], ["Al", 0.0, 0.5, 0.2786], ["Ga", 0.25, 0.75, 0.2786], ["Al", 0.5, 0.0, 0.2786], ["Ga", 0.75, 0.25, 0.2786], ["Al", 0.5, 0.5, 0.2786], ["Ga", 0.75, 0.75, 0.2786], ["As", 0.1246, 0.375, 0.2322], ["As", 0.3754, 0.125, 0.2322], ["As", 0.1246, 0.875, 0.2322], ["As", 0.3754, 0.625, 0.2322], ["As", 0.6246, 0.375, 0.2322], ["As", 0.8754, 0.125, 0.2322], ["As", 0.6246, 0.875, 0.2322], ["As", 0.8754, 0.625, 0.2322], ["Al", 0.0, 0.25, 0.1858], ["Ga", 0.25, 0.0, 0.1858], ["Al", 0.0, 0.75, 0.1858], ["Ga", 0.25, 0.5, 0.1858], ["Al", 0.5, 0.25, 0.1858], ["Ga", 0.75, 0.0, 0.1858], ["Al", 0.5, 0.75, 0.1858], ["Ga", 0.75, 0.5, 0.1858], ["As", 0.1246, 0.125, 0.1393], ["As", 0.3754, 0.375, 0.1393], ["As", 0.1246, 0.625, 0.1393], ["As", 0.3754, 0.875, 0.1393], ["As", 0.6246, 0.125, 0.1393], ["As", 0.8754, 0.375, 0.1393], ["As", 0.6246, 0.625, 0.1393], ["As", 0.8754, 0.875, 0.1393], ["Al", 0.9937, 0.0054, 0.0944], ["Ga", 0.248, 0.2568, 0.0907], ["Al", 0.0024, 0.4962, 0.0916], ["Ga", 0.2531, 0.7479, 0.091], ["Al", 0.5036, 0.9969, 0.0909], ["Ga", 0.7505, 0.2519, 0.0925], ["Al", 0.4839, 0.5113, 0.0919], ["Ga", 0.7474, 0.7516, 0.0924], ["As", 0.1293, 0.3854, 0.04], ["As", 0.3761, 0.1261, 0.0458], ["As", 0.1095, 0.8742, 0.0494], ["As", 0.3847, 0.6452, 0.0387], ["As", 0.6043, 0.3716, 0.0497], ["As", 0.8853, 0.135, 0.045], ["As", 0.6297, 0.8727, 0.0426], ["As", 0.8685, 0.6179, 0.0476], ["Al", 0.0299, 0.2339, 0.9955], ["Ga", 0.2263, 0.0115, 0.0086], ["Al", 0.9949, 0.7408, 0.0021], ["Ga", 0.2272, 0.5482, 0.9956], ["Al", 0.5239, 0.2243, 0.9987], ["Ga", 0.75, 0.0167, 0.0011], ["Al", 0.5526, 0.7692, 0.975], ["Ga", 0.7064, 0.5186, 0.009], ["O", 0.4115, 0.6562, 0.5681], ["Zr", 0.1926, 0.9102, 0.7243], ["O", 0.442, 0.4374, 0.8993], ["O", 0.6047, 0.1806, 0.6812], ["O", 0.8141, 0.7103, 0.8005], ["O", 0.4852, 0.6793, 0.8475], ["Zr", 0.409, 0.6577, 0.7845], ["Zr", 0.5827, 0.4813, 0.7287], ["O", 0.2762, 0.4383, 0.6045], ["Zr", 0.8865, 0.3034, 0.763], ["O", 0.232, 0.1616, 0.5904], ["O", 0.8364, 0.9987, 0.8513], ["O", 0.9488, 0.5468, 0.6642], ["O", 0.9438, 0.2896, 0.7003], ["O", 0.2337, 0.5388, 0.9325], ["O", 0.8108, 0.7209, 0.7063], ["O", 0.9411, 0.5532, 0.9181], ["O", 0.1065, 0.9335, 0.6201], ["O", 0.2582, 0.9475, 0.9512], ["O", 0.5497, 0.3114, 0.8429], ["O", 0.5631, 0.4394, 0.5906], ["O", 0.0967, 0.7478, 0.6882], ["O", 0.9886, 0.4152, 0.7869], ["Al", 0.0563, 0.5965, 0.7011], ["O", 0.0319, 0.3082, 0.5697], ["O", 0.3888, 0.8661, 0.4912], ["Zr", 0.1355, 0.5212, 0.7949], ["O", 0.1677, 0.4922, 0.7124], ["Zr", 0.1307, 0.1949, 0.822], ["Zr", 0.963, 0.9823, 0.584], ["O", 0.0498, 0.1815, 0.7637], ["O", 0.7756, 0.9533, 0.5827], ["O", 0.4409, 0.0191, 0.5921], ["O", 0.1274, 0.3098, 0.6459], ["O", 0.9981, 0.5661, 0.5104], ["O", 0.5892, 0.0395, 0.8526], ["O", 0.7572, 0.7616, 0.888], ["Zr", 0.1804, 0.7621, 0.628], ["O", 0.7939, 0.9165, 0.7543], ["O", 0.62, 0.1091, 0.9881], ["Zr", 0.6529, 0.7942, 0.7371], ["Al", 0.6354, 0.2931, 0.7951], ["O", 0.6851, 0.5362, 0.8746], ["Zr", 0.4522, 0.7492, 0.6719], ["O", 0.0343, 0.8052, 0.8693], ["O", 0.2109, 0.6775, 0.5044], ["O", 0.6182, 0.8497, 0.8015], ["Zr", 0.6647, 0.6897, 0.8357], ["O", 0.2322, 0.3605, 0.5269], ["Zr", 0.5866, 0.0825, 0.919], ["O", 0.7274, 0.4006, 0.7689], ["O", 0.5994, 0.9068, 0.6921], ["Zr", 0.4604, 0.1994, 0.7196], ["O", 0.7274, 0.6304, 0.5984], ["Zr", 0.5659, 0.5803, 0.5527], ["O", 0.9041, 0.3425, 0.4862], ["Zr", 0.2755, 0.024, 0.6231], ["O", 0.5285, 0.8326, 0.6207], ["Zr", 0.9448, 0.2894, 0.631], ["O", 0.0936, 0.1625, 0.4934], ["Zr", 0.7677, 0.7818, 0.5665], ["O", 0.7927, 0.352, 0.6121], ["O", 0.9469, 0.7877, 0.5858], ["O", 0.9489, 0.26, 0.9489], ["Zr", 0.4249, 0.0343, 0.8192], ["O", 0.4039, 0.0778, 0.6716], ["O", 0.1717, 0.0273, 0.8512], ["O", 0.1678, 0.0625, 0.6909], ["O", 0.4549, 0.7787, 0.738], ["O", 0.2872, 0.8581, 0.5854], ["Al", 0.9766, 0.2408, 0.5224], ["O", 0.3184, 0.6368, 0.6543], ["Zr", 0.04, 0.7211, 0.5306], ["Zr", 0.4519, 0.8594, 0.5592], ["O", 0.6006, 0.6474, 0.6868], ["O", 0.4418, 0.7103, 0.9382], ["O", 0.5125, 0.2495, 0.9416], ["Zr", 0.7812, 0.5904, 0.6602], ["O", 0.6, 0.6192, 0.7743], ["O", 0.7158, 0.4494, 0.9526], ["Zr", 0.3123, 0.4585, 0.6749], ["O", 0.2961, 0.2846, 0.712], ["O", 0.286, 0.9616, 0.7731], ["Zr", 0.1836, 0.8476, 0.8289], ["O", 0.4396, 0.4977, 0.51], ["Zr", 0.6282, 0.3255, 0.6324], ["O", 0.5175, 0.331, 0.76], ["Zr", 0.38, 0.8734, 0.9109], ["O", 0.8411, 0.7569, 0.5083], ["Zr", 0.3574, 0.3397, 0.8457], ["O", 0.6654, 0.6617, 0.9757], ["O", 0.7788, 0.0116, 0.938], ["O", 0.7052, 0.4424, 0.6815], ["Zr", 0.9197, 0.7755, 0.7582], ["O", 0.5689, 0.995, 0.5183], ["O", 0.6315, 0.1589, 0.5996], ["Zr", 0.6983, 0.0999, 0.544], ["O", 0.542, 0.9055, 0.9414], ["Al", 0.1882, 0.3103, 0.5859], ["O", 0.4048, 0.5387, 0.7331], ["O", 0.0119, 0.0321, 0.9153], ["O", 0.9373, 0.119, 0.625], ["Zr", 0.3664, 0.5966, 0.8928], ["O", 0.927, 0.7747, 0.9519], ["O", 0.2317, 0.2467, 0.8849], ["O", 0.3649, 0.8784, 0.8436], ["Zr", 0.7173, 0.0111, 0.8043], ["O", 0.2992, 0.8634, 0.6718], ["O", 0.017, 0.6257, 0.7558], ["Zr", 0.1936, 0.093, 0.9148], ["O", 0.7516, 0.1874, 0.792], ["O", 0.3386, 0.1838, 0.8116], ["O", 0.1484, 0.1404, 0.9796], ["Zr", 0.5576, 0.0272, 0.6444], ["Zr", 0.7834, 0.6102, 0.9249], ["O", 0.2034, 0.3531, 0.8067], ["O", 0.0665, 0.8761, 0.7732], ["O", 0.8912, 0.1146, 0.5357], ["Zr", 0.1304, 0.2302, 0.7057], ["Zr", 0.898, 0.8905, 0.9003], ["O", 0.0353, 0.922, 0.5221], ["O", 0.979, 0.2215, 0.8514], ["O", 0.1436, 0.6442, 0.581], ["O", 0.6408, 0.5893, 0.4872], ["O", 0.3987, 0.0574, 0.8967], ["O", 0.6846, 0.2273, 0.5041], ["Zr", 0.2829, 0.5404, 0.5463], ["O", 0.3347, 0.5172, 0.8278], ["O", 0.2366, 0.7075, 0.7886], ["O", 0.5294, 0.0872, 0.7676], ["Zr", 0.0844, 0.6507, 0.9111], ["O", 0.1109, 0.6595, 0.9814], ["O", 0.1059, 0.5715, 0.853], ["O", 0.6038, 0.7627, 0.5418], ["Zr", 0.6128, 0.3738, 0.9044], ["Zr", 0.8854, 0.1648, 0.9024], ["O", 0.7109, 0.22, 0.8992], ["O", 0.2481, 0.7475, 0.8885], ["O", 0.4816, 0.3815, 0.6759]]}, "definitions": "The barrier for holes is the channel's valence edge less the insulator's, and that for electrons is the insulator's conduction edge less the channel's. By our own rule, the glass's valence edge passes over one filled level for every 20 anions, which in oxides usually puts it 0.2 to 0.7 eV under the highest, and with nitrogen can put it further. Its conduction edge passes over up to as many empty levels that are spread over fewer than ten atoms.", "run_times": ["r²SCAN and HSE06 on the channel's crystal in our DFT code (8 atoms): 41 s on 16 vCPUs (AMD EPYC).", "melt, quench and vibrations of the glass with PET-MAD, 6 runs (103 atoms): 2,084 to 2,220 s each on 4 vCPUs (AMD EPYC).", "r²SCAN relaxation of the glass in our DFT code, 6 runs (103 atoms): 127 to 911 s each on 16 vCPUs (AMD EPYC, Intel Xeon).", "levels of the glass in our DFT code, once with HSE06 and twice with dielectric-dependent PBE0, 6 runs (103 atoms): 203 to 425 s each on 16 vCPUs (AMD EPYC, Intel Xeon).", "melt and quench of the insulator on the channel with PET-MAD, 10 runs (227 atoms): 588 to 1,374 s each on 16 vCPUs (AMD EPYC, Intel Xeon).", "r²SCAN relaxation of the stack in our DFT code, 10 runs (227 atoms): 173 to 424 s each on 16 vCPUs (AMD EPYC, Intel Xeon)."]}